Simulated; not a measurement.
{"formula": "PtSnP", "space_group": "P2_1/c", "property": "optical response and colour of a metal", "method": {"name": "r²SCAN", "program": "dft", "known_error": "In our tests on 21 metals, its reflectance near 633 nm missed the measured one by 4 percentage points in the median, but by 19 to 28 in copper, TiN and AuAl₂, and in an earlier test by 38 in VN."}, "notes": ["The spectrum is that of independent particles, without local fields or spin–orbit coupling. The free electrons' damping isn't calculated, but taken as 0.1 eV. The transitions between bands are smeared by 0.1 eV, and their lifetimes, which would smooth peaks and dips, are left out.", "A reflectance is a flat surface's at normal incidence, and the colour is that of its mirror reflection in daylight. They and ε are means over polarisations. The film is free-standing and has that mean ε, and the sunlight is AM1.5G. The sphere is far smaller than the wavelength, and a value for a range is a mean over photon energy. The dip is the lowest clear local minimum from 390 to 750 nm, and its place is only rough."], "caution": "The crystal's structure or ground state is in some doubt; see the notes after the results.", "values": {"unscreened_plasma_energy_of_free_electrons_eV": null, "polarisation_of_plasmon_and_onset": "none, as they are those of the mean ε", "lowest_plasmon_eV": null, "interband_onset_eV": 0.42, "reflectance_percent": {"450 nm": 52, "550 nm": 50, "633 nm": 48, "650 nm": 48}, "permittivity_at_633_nm": {"ε1": 20, "ε2": 17}, "dip_in_reflectance": {"wavelength_nm": 720, "reflectance_percent": 47}, "interband_ε2": {"0.5 eV": 3.1, "0.75 eV": 7.0, "1 eV": 12, "1.25 eV": 18, "1.5 eV": 16, "2 eV": 17, "3 eV": 23, "5 eV": 10}, "colour_CIELAB": {"L*": 76, "a*": 0, "b*": -2, "C*": 2}, "sunlight_absorbed_by_an_opaque_piece_percent": 51, "daylight_through_a_10_nm_film_percent": 20, "width_of_hyperbolic_range_eV": 0.0, "absorption_of_a_small_sphere_in_water_um2_per_um3": {"400 to 700 nm": 6.8, "700 to 1350 nm": 2.4}, "mean_interband_ε2_from_800_to_2500_nm": 12}, "structure": {"cell": {"a": 6.33, "b": 6.295, "c": 6.351, "beta": 113.52}, "sites": [["Pt", "4e", 0.2058, 0.0175, 0.2037], ["Sn", "4e", 0.3425, 0.6265, 0.1404], ["P", "4e", 0.153, 0.1327, 0.8256]], "relaxed_in": "r²SCAN", "starting_structure": "a calculated one from the Alexandria database"}, "ground_state": {"method": "r²SCAN", "program": "dft", "energy_above_hull_meV_per_atom": 62, "magnetic_order": "none"}, "notes_on_the_results": {"notes": ["In this method it is a semimetal, whose few free carriers depend on how the Fermi level is smeared. Their plasma energy comes out about 0.3 eV (0.4 along c, 0.3 perpendicular to the bc plane and 0.2 along b), which is too rough to count as a value, and the plasmon gets none either.", "Up to 8 eV, the mean ε₂ of the transitions between bands has a local peak of 24 at 2.8 eV. It first reaches 1 at 0.42 eV.", "At 633 nm, depending on the polarisation, the reflectance runs from 46 to 50%, a contrast of 5 points by the unrounded values.", "The absorption of a small sphere of it in water has no strong, clear peak between 0.5 and 5 eV, but rises to 53 μm² per μm³ by 5 eV. The sphere's plasmon needs ε₁ near −3.5 and a small ε₂.", "From 3.55 eV to 3.78 eV, ε₁ is negative for one polarisation and positive for another. But to count as hyperbolic it has to be larger in size than ε₂ in both, and no such range is 0.05 eV wide. Within that stretch it comes nearest at 3.70 eV, where ε is −2.3 + 23i along b and 2.8 + 26i nearly perpendicular to the ab plane.", "The remaining notes are on the crystal's structure and ground state.", "The ground state's bands, in r²SCAN, touch or overlap only slightly, and that functional can close a real gap."]}, "run_times": {"this_property": ["r²SCAN single point with independent-particle optics (12 atoms, 150 k-points, 75-point k-mesh for the optics, 162 bands, k·p interpolation between the k-points): 1.9 min on 4 vCPUs (AMD EPYC)."]}}